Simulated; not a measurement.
{"formula": "Mg6RhAu2", "space_group": "P-3m1", "property": "orbital make-up of the electronic states", "method": {"name": "r²SCAN, with Löwdin's projections of the states", "program": "our DFT code", "known_error": "In our tests on 61 crystals, our DFT code and VASP agreed within 0.05 eV on a centre and 1 point on a share nine times in ten, but another choice of orbitals often changes a share by 10 to 60% of itself, and typically moves a centre by 0.1 eV, or by 0.3 for an early metal's d and 0.7 for a metal's p."}, "notes": ["Our DFT code projects the states on free atoms' orbitals, made orthogonal by Löwdin's method, and our own script averages over energy, so counts and shares are approximate.", "A shell's centre is the mean energy of the middle 80% of its filled states, over all its element's atoms, and its marks are the means around their 10% and 90% points. Its count includes its share of the bonds, so a formally empty shell has one too.", "Energies are from the Fermi level, and states are counted down to −12 eV. A shell may have gaps between its marks, so its centre is a mean and needn't be a level. Weight in a distant band can pull a mark far out, and the centre too.", "Densities of states are of both spins, and are converged to about 5%, except beside narrow peaks and in dips. Those at the Fermi level are averaged over about 0.1 eV, so beside a steep edge they take in its tail.", "These states are calculated without spin–orbit coupling, which would split Au 5d."], "caution": "Some of these results are doubtful; see the notes after them.", "values": {"filled_shells": {"Rh 4d": {"electrons_per_atom": 9.0, "centre_eV": -1.93, "lower_mark_eV": -3.2, "upper_mark_eV": -1.0}, "Au 5d": {"electrons_per_atom": 9.8, "centre_eV": -5.27, "lower_mark_eV": -5.7, "upper_mark_eV": -4.5}}, "states_at_the_fermi_level_per_eV_per_atom": 0.33, "mean_states_per_eV_per_atom_in_ranges_from_the_fermi_level": {"−1.5 to 0 eV": 0.38, "−0.3 to 0 eV": 0.35, "0 to 0.3 eV": 0.34, "0 to 1.5 eV": 0.29}, "shares_at_the_fermi_level_percent": {"Rh 4d": 20, "Au 5d": 4, "the rest": 76}, "states_at_the_fermi_level_per_eV_per_atom_of_its_element": {"Rh 4d": 0.6, "Au 5d": 0.06}}, "structure": {"cell": {"a": 4.637, "c": 8.617}, "sites": [["Mg", "2c", 0, 0, 0.2987], ["Mg", "2d", "1/3", "2/3", 0.0847], ["Mg", "2d", "1/3", "2/3", 0.4382], ["Rh", "1a", 0, 0, 0], ["Au", "2d", "1/3", "2/3", 0.7595]], "relaxed_in": "r²SCAN", "starting_structure": "a calculated one from the Alexandria database"}, "ground_state": {"method": "r²SCAN", "program": "our DFT code", "energy_above_hull_meV_per_atom": 84, "magnetic_order": "none"}, "notes_on_the_results": {"notes": ["Within 1.5 eV of the Fermi level the density of states, per eV and atom and averaged over about 0.1 eV, is highest (0.74) at the lower end of that range. Within 1.5 eV of the Fermi level it is lowest (0.24) at +0.60 eV.", "The rest of the states lies in shells that aren't named, such as most elements' outer s, or in no orbital, as between the atoms. At the Fermi level it is so large that the named shells are a poor description. Most metals' empty p shells aren't projected on, so their neighbours' counts and shares take in part of that weight."]}, "run_times": {"this_property": ["Our DFT code, r²SCAN single point with density of states (9 atoms, 324 k-points, 2,048-point k-mesh for the density of states): 20 s on 16 vCPUs (Intel Xeon)."]}}